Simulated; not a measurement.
{"formula": "Y2InN", "space_group": "P6_3/mmc", "property": "optical response and colour of a metal", "method": {"name": "r²SCAN", "program": "dft", "known_error": "In our tests on 21 metals, its reflectance near 633 nm missed the measured one by 4 percentage points in the median, but by 19 to 28 in copper, TiN and AuAl₂, and in an earlier test by 38 in VN."}, "notes": ["The spectrum is that of independent particles, without local fields or spin–orbit coupling. The free electrons' damping isn't calculated, but taken as 0.1 eV. The transitions between bands are smeared by 0.1 eV, and their lifetimes, which would smooth peaks and dips, are left out.", "A reflectance is a flat surface's at normal incidence, and the colour is that of its mirror reflection in daylight. They and ε are means over polarisations. The film is free-standing and has that mean ε, and the sunlight is AM1.5G. The sphere is far smaller than the wavelength, and a value for a range is a mean over photon energy.", "The lowest plasmon is taken as the first energy at which ε₁ rises through zero with an ε₂ under 2, or under 5 if that zero is sharp. The strongest peak of energy loss can lie far higher. Over 8 eV ε₁ often grazes zero, so the plasmon can be many eV wide, and another zero could have counted. Its energy hasn't been tested against measurement."], "values": {"unscreened_plasma_energy_of_free_electrons_eV": 4.01, "least_unscreened_plasma_energy_over_polarisations_eV": 2.02, "polarisation_of_plasmon_and_onset": "across c", "lowest_plasmon_eV": 12.35, "interband_onset_eV": null, "reflectance_percent": {"450 nm": 45, "550 nm": 48, "633 nm": 52, "650 nm": 52}, "permittivity_at_633_nm": {"ε1": 2.3, "ε2": 12}, "interband_ε2": {"0.5 eV": 23, "0.75 eV": 22, "1 eV": 17, "1.25 eV": 11, "1.5 eV": 12, "2 eV": 12, "3 eV": 6.0, "5 eV": 6.0}, "colour_CIELAB": {"L*": 76, "a*": 1, "b*": 5, "C*": 5}, "sunlight_absorbed_by_an_opaque_piece_percent": 49, "daylight_through_a_10_nm_film_percent": 35, "width_of_hyperbolic_range_eV": 0.0, "absorption_of_a_small_sphere_in_water_um2_per_um3": {"400 to 700 nm": 27, "700 to 1350 nm": 7.0}, "mean_interband_ε2_from_800_to_2500_nm": 17}, "structure": {"cell": {"a": 3.535, "c": 15.694}, "sites": [["Y", "4f", "1/3", "2/3", 0.5848], ["In", "2c", "1/3", "2/3", 0.25], ["N", "2a", 0, 0, 0]], "relaxed_in": "r²SCAN", "starting_structure": "a calculated one from the Alexandria database"}, "ground_state": {"method": "r²SCAN", "program": "dft", "energy_above_hull_meV_per_atom": 100, "magnetic_order": "none"}, "notes_on_the_results": {"notes": ["The free electrons' plasma energy is 4.01 eV (4.7 across c and 2.0 along c). The plasmon is given for light polarised across c, where the crystal conducts best. That polarisation's ε₁ first rises through zero at 3.07 eV, but with an ε₂ of 4.8 that is too damped to count as a plasmon. With such a loss a zero counts only if its width is under a fifth of its energy, and this one's width is 1.37 eV. The lowest zero that is sharp, or has little loss, is the plasmon at 12.35 eV. By axis, the lowest plasmons are: none under 8 eV (a zero at 3.07 eV is too damped) across c and 6.60 eV (a zero at 0.41 eV is too damped) along c.", "Up to 8 eV, the mean ε₂ of the transitions between bands has local peaks of 7.7 at 4.2 eV and 7.7 at 6.2 eV. For light polarised across c, the ε₂ of the transitions between bands is already over 1 at 0.3 eV, the lowest energy that is looked at, so no onset is given. A clear window, in which it stays under 1 just above the plasmon, is looked for only where the plasmon lies under 5 eV.", "At 633 nm, by axis, ε is −5.0 + 11i across c and 17 + 13i along c. Depending on the polarisation, it reflects 56% across c and 44% along c, a contrast of 11 points by the unrounded values.", "Between 0.5 and 5 eV, a small sphere of it in water absorbs with its most prominent peak at 3.00 eV, where its cross-section for each volume is 44 μm² per μm³ and ε is −0.46 + 4.9i for the polarisation that absorbs most. By 5 eV that cross-section has risen further, to 55. The sphere's plasmon needs ε₁ near −3.5 and a small ε₂.", "From 0.42 eV to 2.66 eV, ε₁ is negative for one polarisation and positive for another, and that is the widest of several such stretches. But to count as hyperbolic it has to be larger in size than ε₂ in both, and no such range is 0.05 eV wide. Within that stretch it comes nearest at 1.20 eV, where ε is −13 + 16i across c and 9.0 + 7.7i along c."]}, "run_times": {"this_property": ["r²SCAN single point with independent-particle optics (8 atoms, 432 k-points, 111 bands, k·p interpolation between the k-points): 50 s on 4 vCPUs (AMD EPYC)."]}}